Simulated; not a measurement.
{"formula": "La6Zn5Sb", "space_group": "Cmmm", "property": "Bader charges", "method": {"name": "r²SCAN, with Bader's analysis of the density", "program": "our DFT code", "known_error": "In our tests on over 100 crystals, our DFT code's and VASP's mean charges of an element differed by 0.01 e in the median, and by about 0.3 e at most, in perchlorates, where our DFT code's match a calculation with all the electrons."}, "notes": ["Sites are numbered by element in the order of the structure's list, and are given only where an element's atoms differ by 0.05 e or more.", "A Bader charge is not an oxidation state: in a salt it's usually smaller, and in an alloy it also counts how the atoms share the space.", "Our own script averages the atoms' charges, and gives any maximum of the density on a bond between two like atoms of a non-metal or metalloid to those atoms.", "Electrons between the atoms, as in an electride, count as an atom's unless the density has a maximum there.", "The values leave out spin–orbit coupling."], "values": {"mean_charges_e": {"La": 1.17, "Zn": -1.08, "Sb": -1.64}, "charges_of_unlike_sites_e": {"Zn1": -1.04, "Zn2": -1.19, "Zn3": -0.98}, "mean_basin_volumes_Å3": {"La": 25.6, "Zn": 27.3, "Sb": 38.1}}, "structure": {"cell": {"a": 5.351, "b": 16.225, "c": 7.567}, "sites": [["La", "4k", 0, 0, 0.2465], ["La", "8n", 0, 0.3314, 0.2387], ["Zn", "2b", 0.5, 0, 0], ["Zn", "4i", 0, 0.1633, 0], ["Zn", "4j", 0, 0.1816, 0.5], ["Sb", "2c", 0.5, 0, 0.5]], "relaxed_in": "r²SCAN", "starting_structure": "a calculated one from the Alexandria database"}, "ground_state": {"method": "r²SCAN", "program": "our DFT code", "energy_above_hull_meV_per_atom": 53, "magnetic_order": "none"}, "run_times": {"this_property": ["Our DFT code, r²SCAN single point with Bader charges (12 atoms, 270 k-points): 19 s on 16 vCPUs (AMD EPYC)."]}}